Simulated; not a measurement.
{"formula": "Cu2MnBr8", "space_group": "P-1", "property": "band gap", "method": {"name": "HSE06, without phonons or spin–orbit coupling", "program": "dft", "known_error": "In our tests on 44 magnetic insulators of 3d metals, HSE06 missed the measured gap, mostly an edge of absorption, by 0.7 eV on average, and was usually too wide."}, "notes": ["Those differ slightly, which adds to the error of any difference between the runs, and can by itself fail a check.", "Whether the gap is direct is judged in the zone of the magnetic cell, which is twice as large as the crystal's primitive cell and folds its bands.", "HSE06 can hold up moments and open a false gap in a compound that is really a metal, as many with one d electron or a mixed valence are.", "The remaining notes are on the crystal's structure and ground state.", "r²SCAN binds monovalent Cu in halides too weakly against divalent Cu and the metal, by 0.3 to 0.5 eV for each Cu atom in our tests against measurement. So it makes the real CuCl, CuBr and CuI unstable, and halides with less Cu too stable.", "r²SCAN+U+rVV10 can choose the wrong magnetic order, or give one to a crystal that really has none."], "structure": {"cell": {"a": 6.46, "b": 7.126, "c": 7.22, "alpha": 82.47, "beta": 65.81, "gamma": 89.12}, "sites": [["Cu", "2i", 0.4363, 0.7677, 0.117], ["Mn", "1a", 0, 0, 0], ["Br", "2i", 0.0472, 0.8151, 0.3268], ["Br", "2i", 0.1862, 0.3252, 0.0446], ["Br", "2i", 0.3545, 0.5827, 0.4596], ["Br", "2i", 0.4167, 0.8948, 0.7959]], "relaxed_in": "r²SCAN+U+rVV10 (U = 1.7 eV on Mn)", "starting_structure": "a calculated one from the Alexandria database"}, "values": {"band_gap_eV": 1.54, "gap_type": "indirect, but nearly direct", "least_direct_gap_eV": 1.56, "sizes_of_the_largest_moments_within_atomic_spheres_μB": {"Mn": 4.52, "Cu": 0.54}}, "ground_state": {"method": "r²SCAN+U+rVV10", "program": "dft", "energy_above_hull_meV_per_atom": 67, "band_gap_eV": 0.59, "magnetic_order": "antiferromagnetic"}, "notes_on_the_results": {"notes": ["The remaining notes are on the crystal's structure and ground state.", "The crystal's relaxation began in space group C2/m with 11 atoms in the primitive cell, and didn't keep that symmetry."]}, "run_times": {"this_property": ["HSE06 single point with band energies (22 atoms, 12 k-points, bands at 14 k-points, spin-polarised): 13 min on 32 vCPUs (Intel Xeon).", "PBEsol+U single point (22 atoms, 4 k-points, spin-polarised): 23 s on 4 vCPUs (Intel Xeon).", "PBEsol+U single point (22 atoms, 4 k-points, spin-polarised): 11 s on 16 vCPUs (Intel Xeon).", "PBEsol+U search for the lowest filling of the orbitals (22 atoms, 4 k-points, spin-polarised, light settings): 1.8 min on 4 vCPUs (Intel Xeon).", "HSE06 single point with band energies (22 atoms, 12 k-points, bands at 14 k-points, spin-polarised): 22 min on 32 vCPUs (Intel Xeon).", "Together these used 19 vCPU-hours."]}}